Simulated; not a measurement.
{"formula": "Ca4Mg2Ag5", "space_group": "Ibam", "property": "orbital make-up of the electronic states", "method": {"name": "r²SCAN, with Löwdin's projections of the states", "program": "our DFT code", "known_error": "In our tests on 61 crystals, our DFT code and VASP agreed within 0.05 eV on a centre and 1 point on a share nine times in ten, but another choice of orbitals often changes a share by 10 to 60% of itself, and typically moves a centre by 0.1 eV, or by 0.3 for an early metal's d and 0.7 for a metal's p."}, "notes": ["Our DFT code projects the states on free atoms' orbitals, made orthogonal by Löwdin's method, and our own script averages over energy, so counts and shares are approximate.", "A shell's centre is the mean energy of the middle 80% of its filled states, over all its element's atoms, and its marks are the means around their 10% and 90% points. Its count includes its share of the bonds, so a formally empty shell has one too.", "Energies are from the Fermi level, and states are counted down to −12 eV. A shell may have gaps between its marks, so its centre is a mean and needn't be a level. Weight in a distant band can pull a mark far out, and the centre too.", "Densities of states are of both spins, and are converged to about 5%, except beside narrow peaks and in dips. Those at the Fermi level are averaged over about 0.1 eV, so beside a steep edge they take in its tail.", "The empty d shell of Ca is projected on for the shares, and not for the counts.", "The d shell of Ca is wide enough to take in part of the neighbours' states, so its weight at the Fermi level can be too high."], "caution": "Some of these results are doubtful; see the notes after them.", "structure": {"cell": {"a": 9.206, "b": 19.616, "c": 5.844}, "sites": [["Ca", "8j", 0.1262, 0.1524, 0], ["Ca", "8j", 0.2371, 0.436, 0], ["Mg", "8g", 0, 0.3062, 0.25], ["Ag", "4a", 0, 0, 0.25], ["Ag", "8j", 0.0794, 0.5702, 0], ["Ag", "8j", 0.2035, 0.7825, 0]], "relaxed_in": "r²SCAN", "starting_structure": "a calculated one from the Alexandria database"}, "values": {"filled_shells": {"Ag 4d": {"electrons_per_atom": 9.9, "centre_eV": -5.1, "lower_mark_eV": -5.5, "upper_mark_eV": -4.6}}, "states_at_the_fermi_level_per_eV_per_atom": 0.52, "mean_states_per_eV_per_atom_in_ranges_from_the_fermi_level": {"−1.5 to 0 eV": 0.38, "−0.3 to 0 eV": 0.43, "0 to 0.3 eV": 0.5, "0 to 1.5 eV": 0.54}, "shares_at_the_fermi_level_percent": {"Ca 3d": 40, "Ag 4d": 2, "the rest": 58}, "states_at_the_fermi_level_per_eV_per_atom_of_its_element": {"Ca 3d": 0.57, "Ag 4d": 0.028}}, "ground_state": {"method": "r²SCAN", "program": "our DFT code", "energy_above_hull_meV_per_atom": 52, "magnetic_order": "none"}, "notes_on_the_results": {"notes": ["Within 1.5 eV of the Fermi level the density of states, per eV and atom and averaged over about 0.1 eV, is highest (0.62) at +1.00 eV. Within 1.5 eV of the Fermi level it is lowest (0.26) at the lower end of that range.", "The rest of the states lies in shells that aren't named, such as most elements' outer s, or in no orbital, as between the atoms. At the Fermi level it is so large that the named shells are a poor description. Most metals' empty p shells aren't projected on, so their neighbours' counts and shares take in part of that weight."]}, "run_times": {"this_property": ["Our DFT code, r²SCAN single point with density of states, 2 runs (22 atoms, 7×7×7 k-mesh, 12×12×12 k-mesh for the density of states): 3.5 to 4.2 min each on 16 vCPUs (Intel Xeon).", "Of these, the runs added for the analysis of the shells (methods run: r²SCAN) used 68 vCPU-minutes.", "Of these, the runs added for the analysis of the Fermi level (methods run: r²SCAN) used 55 vCPU-minutes.", "A calculation may also rest on runs that weren't added for it."]}}